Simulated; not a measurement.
{"formula": "Ca6Ni2Bi", "space_group": "Immm", "property": "plasma frequency and Fermi velocity", "method": {"name": "r²SCAN", "program": "The DFT code and BoltzTraP2 26.3.1", "known_error": "In our tests on 28 metals, its plasma frequencies missed the measured ones by 13% in the median and were mostly too high, most of all in the magnets Fe and FeSn, at 1.7 and 2.6 times the measured."}, "notes": ["BoltzTraP2 interpolated the bands from 512 irreducible k-points. The sums over the Fermi surface are at 300 K, without spin–orbit coupling. The plasma frequency is Drude's, unscreened. All electrons are taken to have one mean free path λ, which isn't calculated. Correlations that make electrons heavier are left out."], "values": {"plasma_frequency_eV": 1.93, "rms_fermi_velocity_1e5_m_per_s": 2.8, "resistivity_times_mean_free_path_1e-16_ohm_m2": 40.7, "lowest_plasma_frequency_eV": 1.49, "highest_plasma_frequency_eV": 2.54, "resistivity_times_mean_free_path_along_best_axis_1e-16_ohm_m2": 28.2, "resistivity_times_mean_free_path_along_worst_axis_1e-16_ohm_m2": 54.7}, "structure": {"cell": {"a": 9.738, "b": 10.208, "c": 10.404}, "sites": [["Ca", "8l", 0, 0.2829, 0.2255], ["Ca", "8m", 0.1971, 0, 0.1768], ["Ca", "8n", 0.2934, 0.3169, 0], ["Ni", "4g", 0, 0.1112, 0], ["Ni", "4i", 0, 0, 0.3908], ["Bi", "2b", 0, 0.5, 0.5], ["Bi", "2d", 0.5, 0, 0.5]], "relaxed_in": "r²SCAN", "starting_structure": "a calculated one from the Alexandria database"}, "ground_state": {"method": "r²SCAN", "program": "dft", "energy_above_hull_meV_per_atom": 64, "magnetic_order": "none"}, "notes_on_the_results": {"notes": ["The plasma frequency is 2.54 eV along b, 1.58 along c and 1.49 along a, with a root mean square of 1.93. On their own k-mesh, these sums have 0.52 states per eV and atom at the Fermi level.", "The resistivity times λ is 28.2 × 10⁻¹⁶ Ω m² along b, 50.3 along c and 54.7 along a, with a harmonic mean of 40.7."]}, "run_times": {"this_property": ["r²SCAN single point with band energies, 7 runs (18 atoms, 96 k-points): from 16 s (bands at 89 k-points) to 1.8 min (bands at 512 k-points) on 16 vCPUs, summing to 6.1 min.", "BoltzTraP2, band interpolation and Boltzmann transport, 4 runs (18 atoms, 9 bands): from 2 s (38 irreducible k-points) to 4 s (512 irreducible k-points) on 4 vCPUs (AMD EPYC), summing to 11 s.", "Together these used 98 vCPU-minutes."]}}